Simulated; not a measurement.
{"material": "amorphous SiO₂/largely crystalline HfO₂ with an oxide layer of 75% Sr and 25% Pr", "family": "dipole layers between amorphous silica and largely crystalline hafnia", "design": {"dopant": "Sr", "codopant": "Pr", "share": 25}, "added_cations_1e14_per_cm2": {"Pr": 1.81, "Sr": 5.44}, "method": "Learned potentials made this structure. NEP89 quenched the two films, and PET-MAD relaxed them, and then, with every mass set to 25 u, melted the middle of the stack at 5000 K, held it at 3200 K for 4.5 ps, cooled it to 1400 K in 9 ps and then to 100 K, and relaxed it. r²SCAN in our DFT code at 500 eV (PAW, Γ point, dipole correction) then relaxed it for up to 12 steps, towards 0.12 eV/Å. Atoms tagged 0 stayed where the potentials put them, and those tagged 2 moved as one body. The undoped stacks' and crystalline oxides' values were calculated beforehand in our DFT code, with the same PAW files. A threshold shift is the vacuum step of a blank, which is the same stack with a layer of HfO₂, less this stack's. The learned potential is poor for open 4f shells, so it melted La in place of Pr, and only the DFT relaxation tells the two apart. There Pr is trivalent, with its 4f electrons held in the core, so their levels are left out of the gap.", "check_against_measurements": "This method missed its check: for six elements, differences between mean shifts were 0.32 V off, where 0.25 was allowed and predicting no change gives 0.44. That supports a large change's direction, and not its size. The other quantities are unchecked. No measured shift was compared for Pr. Measured with Sr alone, in other stacks: the most negative of five caps of unknown dose (Kirsch et al., Applied Physics Letters, 2008), whose shifts were 0.25 to 0.6 V in size (Sivasubramani et al., VLSI Symposium 2007).", "limits": "There is no silicon channel, gate metal or fixed charge, and the layer was put at the interface by hand. The potentials have no explicit long-range electrostatics. PET-MAD's energies favour large dipoles more than r²SCAN's do, so it probably exaggerates differences between layers. The slab's free faces can set its gap. The melt's height is fixed by an assumed volume for each oxide, which the added thickness mostly repeats.", "note": "This is one small glass. Its step scatters from glass to glass by 0.6 to 1.2 V, depending on the layer, so only the mean of many is a prediction. A state's shares are as our DFT code divides it among the atoms, and another division would give other shares.", "caution": "Some of these results are doubtful; see the notes after them.", "zero_of_the_shifts": "The blank only adds HfO₂ to HfO₂, which should shift nothing, yet its vacuum step lies 0.26 ± 0.05 V from that of the stack with no layer, for an unknown cause. So the zero of these shifts is unsure by about that much, and those from the blank were mostly more negative than the measured ones.", "threshold_shift_of_all_cells_V": {"mean": -0.888, "standard_error": 0.077, "cells": 127, "mean_from_the_stack_with_no_layer": -0.621}, "r2SCAN": {"vacuum_step_hafnia_less_silica_eV": 1.323, "slab_gap_eV": 1.74, "highest_filled_state_shares": {"O": 0.95, "Si": 0.0, "Hf": 0.04, "Sr": 0.0, "Pr": 0.0}, "lowest_empty_state_shares": {"O": 0.53, "Si": 0.46, "Hf": 0.0, "Sr": 0.0, "Pr": 0.0}, "threshold_shift_V": -2.967, "largest_force_left_eV_per_angstrom": 0.349, "dopants": {"Pr": {"effective_coordination_number": 5.57, "oxygen_bond_angstrom": 2.438, "share_of_its_oxygens_on_Si": 0.55, "share_of_its_oxygens_on_Hf": 0.45}, "Sr": {"effective_coordination_number": 4.96, "oxygen_bond_angstrom": 2.508, "share_of_its_oxygens_on_Si": 0.56, "share_of_its_oxygens_on_Hf": 0.56}}, "Si_O_Si_bridges": 40, "oxygens_on_one_Si": 15, "O_O_bonds": 0}, "structure_from_the_learned_potentials": {"cell_angstrom": [10.5, 10.5, 29.0], "elements": "O Si Si O O Si Si O O Si O O Si O O O O O Si O O O O O O O O O Si O O Si O O O Si Si O O O Si O O O Si O O Si O O Si Si Si O Si O O O O Si O O Si Si Si O Si Si O O O O O O Hf O Hf Hf O O O O Hf Hf O Hf O O O O O O Hf Hf O O Hf Hf O O Hf O O Hf Hf O O O O Hf Hf O O Hf O O Hf O O O O O Hf O O Hf O Hf O Hf O O O O Hf O O O Hf O O O O Hf Sr O Sr O O O Pr Sr Sr O Pr O Sr Sr O O O", "tags": "01110100000101101000111101010101000000001111011110100011100101011101100111221122212122111222121122112212222111121121112212121211122222121122112111111111111111111", "positions_angstrom": [[0.079, 10.281, 7.641], [5.573, 3.039, 14.055], [9.678, 6.153, 8.568], [1.045, 3.739, 9.818], [1.404, 2.57, 7.438], [7.358, 4.1, 8.801], [5.028, 10.358, 7.006], [2.867, 2.865, 5.327], [10.083, 4.404, 7.661], [9.795, 4.608, 6.05], [2.537, 8.238, 8.41], [8.486, 3.144, 9.398], [1.362, 2.436, 5.816], [8.312, 9.069, 12.162], [4.015, 2.989, 13.641], [9.0, 10.304, 5.482], [7.431, 6.159, 12.074], [5.268, 10.115, 8.585], [1.043, 3.939, 8.237], [8.203, 4.44, 5.698], [8.459, 9.562, 9.6], [4.886, 5.853, 11.914], [6.162, 9.962, 11.025], [0.824, 9.005, 10.489], [4.459, 1.349, 6.702], [7.151, 1.794, 17.638], [0.972, 0.906, 5.426], [3.457, 9.737, 10.412], [0.024, 10.211, 6.004], [10.05, 1.155, 9.696], [4.045, 9.175, 6.473], [6.398, 5.014, 11.715], [6.815, 3.069, 7.482], [0.403, 8.743, 5.483], [2.076, 5.134, 7.843], [9.358, 0.05, 8.694], [3.682, 5.298, 8.065], [0.218, 3.483, 5.289], [10.279, 6.094, 5.6], [7.656, 1.917, 5.363], [4.173, 6.578, 10.632], [7.219, 9.18, 14.601], [6.272, 1.614, 14.307], [8.136, 1.171, 11.35], [0.621, 7.326, 6.223], [4.008, 5.355, 9.608], [0.959, 5.192, 12.276], [4.996, 9.432, 10.009], [5.188, 7.79, 10.143], [2.228, 7.192, 6.012], [8.626, 8.987, 15.379], [4.264, 2.882, 6.174], [7.805, 0.562, 6.228], [8.265, 0.832, 7.773], [9.122, 2.183, 10.521], [6.455, 4.504, 10.09], [8.12, 5.628, 8.342], [6.435, 10.212, 6.223], [4.238, 3.925, 7.431], [3.114, 8.495, 14.518], [4.31, 6.599, 7.311], [2.74, 7.254, 10.826], [3.308, 7.849, 7.021], [0.271, 4.524, 11.057], [2.257, 8.628, 10.009], [6.37, 3.769, 12.734], [7.058, 3.302, 5.911], [7.83, 10.058, 11.046], [8.724, 10.488, 16.132], [5.545, 3.432, 5.294], [0.199, 7.421, 7.807], [9.782, 3.26, 11.555], [9.71, 7.4, 20.049], [8.556, 7.57, 16.093], [4.262, 3.82, 22.185], [0.38, 3.823, 23.659], [5.886, 9.034, 19.547], [3.466, 3.798, 17.932], [5.677, 5.575, 21.702], [3.148, 5.57, 21.897], [2.822, 0.319, 23.708], [6.999, 0.347, 19.806], [6.926, 2.07, 23.285], [0.522, 5.739, 19.582], [8.399, 5.571, 21.897], [6.926, 9.069, 23.286], [3.842, 7.445, 15.53], [4.294, 9.327, 13.696], [10.2, 3.781, 19.935], [8.071, 7.319, 23.709], [5.631, 3.823, 23.657], [5.675, 2.073, 21.7], [7.135, 3.82, 16.931], [1.677, 9.068, 23.287], [6.96, 3.753, 19.254], [9.804, 9.097, 18.001], [1.676, 5.569, 23.288], [4.263, 7.321, 22.186], [2.061, 2.273, 18.399], [1.763, 9.729, 17.764], [1.676, 2.07, 23.285], [0.381, 0.323, 23.659], [2.656, 4.182, 16.198], [9.514, 3.82, 22.185], [9.513, 7.322, 22.186], [0.38, 7.325, 23.661], [0.426, 2.074, 21.702], [8.652, 3.542, 15.823], [1.757, 0.298, 20.06], [8.528, 7.269, 18.1], [5.976, 5.561, 19.504], [3.149, 9.069, 21.897], [10.092, 9.139, 14.655], [0.478, 1.92, 19.605], [8.072, 0.319, 23.708], [10.051, 5.901, 17.888], [8.423, 0.269, 18.289], [4.553, 1.921, 17.918], [2.821, 7.317, 23.71], [3.148, 2.072, 21.896], [7.18, 9.149, 17.914], [8.398, 9.071, 21.897], [0.487, 10.367, 16.185], [2.822, 3.82, 23.711], [2.137, 5.019, 18.745], [9.512, 0.321, 22.184], [4.492, 0.355, 20.122], [5.899, 2.078, 19.534], [7.07, 7.302, 19.647], [4.262, 0.321, 22.184], [5.63, 0.325, 23.658], [0.427, 5.575, 21.703], [8.398, 2.072, 21.895], [5.63, 7.324, 23.661], [0.595, 9.108, 19.561], [0.427, 9.074, 21.701], [2.169, 7.594, 13.588], [4.485, 9.402, 18.03], [6.927, 5.569, 23.287], [5.677, 9.074, 21.702], [4.577, 7.326, 19.961], [4.504, 3.73, 20.031], [8.072, 3.819, 23.71], [3.174, 0.459, 18.618], [2.724, 1.005, 13.642], [10.161, 1.394, 17.789], [3.028, 5.281, 14.118], [5.789, 3.935, 15.423], [7.308, 5.672, 17.72], [2.275, 9.737, 15.225], [6.253, 8.098, 12.98], [8.706, 1.746, 14.234], [5.811, 0.01, 16.112], [4.768, 5.364, 17.915], [3.309, 7.264, 17.847], [0.674, 1.475, 15.091], [0.341, 3.658, 16.705], [0.089, 7.747, 12.494], [9.654, 0.33, 20.054], [1.713, 7.494, 19.504], [10.13, 5.804, 10.058]]}, "structure_after_r2SCAN": {"cell_angstrom": [10.5, 10.5, 29.0], "elements": "O Si Si O O Si Si O O Si O O Si O O O O O Si O O O O O O O O O Si O O Si O O O Si Si O O O Si O O O Si O O Si O O Si Si Si O Si O O O O Si O O Si Si Si O Si Si O O O O O O Hf O Hf Hf O O O O Hf Hf O Hf O O O O O O Hf Hf O O Hf Hf O O Hf O O Hf Hf O O O O Hf Hf O O Hf O O Hf O O O O O Hf O O Hf O Hf O Hf O O O O Hf O O O Hf O O O O Hf Sr O Sr O O O Pr Sr Sr O Pr O Sr Sr O O O", "tags": "01110100000101101000111101010101000000001111011110100011100101011101100111221122212122111222121122112212222111121121112212121211122222121122112111111111111111111", "positions_angstrom": [[0.079, 10.281, 7.641], [5.682, 3.158, 13.733], [9.687, 6.196, 8.578], [1.056, 3.71, 9.807], [1.404, 2.57, 7.438], [7.366, 4.14, 8.751], [5.028, 10.358, 7.006], [2.867, 2.865, 5.327], [10.083, 4.404, 7.661], [9.795, 4.608, 6.05], [2.537, 8.238, 8.41], [8.39, 3.152, 9.468], [1.362, 2.436, 5.816], [8.392, 8.797, 12.042], [4.138, 2.991, 13.293], [9.0, 10.304, 5.482], [7.495, 6.182, 11.972], [5.268, 10.115, 8.585], [1.043, 3.939, 8.237], [8.203, 4.44, 5.698], [8.506, 9.519, 9.56], [4.946, 5.908, 11.836], [6.238, 9.951, 10.965], [0.85, 9.076, 10.458], [4.459, 1.349, 6.702], [7.404, 2.03, 17.226], [0.972, 0.906, 5.426], [3.473, 9.806, 10.354], [0.024, 10.211, 6.004], [10.045, 1.214, 9.625], [4.045, 9.175, 6.473], [6.444, 5.101, 11.532], [6.815, 3.069, 7.482], [0.403, 8.743, 5.483], [2.076, 5.134, 7.843], [9.358, 0.05, 8.694], [3.682, 5.298, 8.065], [0.218, 3.483, 5.289], [10.279, 6.094, 5.6], [7.656, 1.917, 5.363], [4.178, 6.651, 10.603], [7.38, 9.714, 14.198], [6.444, 1.818, 14.122], [8.242, 1.036, 11.376], [0.621, 7.326, 6.223], [3.912, 5.395, 9.619], [1.007, 5.134, 12.236], [5.031, 9.436, 10.033], [5.151, 7.797, 9.971], [2.228, 7.192, 6.012], [8.778, 9.322, 14.93], [4.264, 2.882, 6.174], [7.805, 0.562, 6.228], [8.265, 0.832, 7.773], [9.084, 2.143, 10.523], [6.389, 4.688, 9.889], [8.164, 5.665, 8.276], [6.435, 10.212, 6.223], [4.238, 3.925, 7.431], [3.355, 8.531, 14.134], [4.31, 6.599, 7.311], [2.747, 7.326, 10.858], [3.308, 7.849, 7.021], [0.271, 4.488, 11.038], [2.286, 8.684, 10.005], [6.471, 3.73, 12.35], [7.058, 3.302, 5.911], [7.88, 9.901, 11.068], [9.008, 10.757, 15.743], [5.545, 3.432, 5.294], [0.199, 7.421, 7.807], [9.793, 3.222, 11.532], [9.935, 7.626, 19.584], [8.532, 7.841, 15.527], [4.509, 4.032, 21.744], [0.627, 4.034, 23.218], [6.137, 9.249, 19.13], [3.692, 4.01, 17.557], [5.924, 5.786, 21.261], [3.394, 5.781, 21.456], [3.069, 0.53, 23.266], [7.243, 0.567, 19.377], [7.172, 2.281, 22.844], [0.731, 5.972, 19.134], [8.646, 5.782, 21.456], [7.173, 9.28, 22.844], [4.443, 7.735, 15.085], [4.354, 9.064, 12.93], [10.449, 3.997, 19.443], [8.318, 7.53, 23.268], [5.878, 4.035, 23.216], [5.922, 2.284, 21.259], [7.274, 4.064, 16.499], [1.924, 9.279, 22.846], [7.193, 3.986, 18.809], [10.044, 9.285, 17.507], [1.923, 5.78, 22.846], [4.51, 7.532, 21.745], [2.322, 2.493, 18.044], [2.02, 9.926, 17.323], [1.923, 2.281, 22.844], [0.627, 0.534, 23.217], [2.818, 4.335, 15.844], [9.76, 4.032, 21.744], [9.759, 7.533, 21.744], [0.627, 7.536, 23.22], [0.672, 2.285, 21.26], [8.808, 3.819, 15.418], [1.991, 0.484, 19.637], [8.736, 7.501, 17.603], [6.216, 5.785, 19.076], [3.396, 9.28, 21.456], [10.292, 9.356, 14.272], [0.724, 2.127, 19.189], [8.319, 0.53, 23.267], [10.29, 6.175, 17.4], [8.671, 0.503, 17.868], [4.797, 2.119, 17.482], [3.068, 7.528, 23.269], [3.395, 2.283, 21.455], [7.418, 9.398, 17.482], [8.645, 9.282, 21.456], [0.748, 10.557, 15.773], [3.069, 4.031, 23.27], [2.374, 5.276, 18.319], [9.759, 0.532, 21.743], [4.743, 0.585, 19.684], [6.145, 2.296, 19.115], [7.322, 7.519, 19.175], [4.508, 0.532, 21.743], [5.877, 0.536, 23.217], [0.674, 5.786, 21.262], [8.645, 2.283, 21.454], [5.876, 7.535, 23.22], [0.813, 9.305, 19.118], [0.674, 9.285, 21.26], [2.214, 7.485, 13.721], [4.706, 9.58, 17.658], [7.174, 5.78, 22.846], [5.924, 9.285, 21.261], [4.829, 7.52, 19.508], [4.74, 3.938, 19.583], [8.319, 4.03, 23.268], [3.397, 0.666, 18.22], [2.862, 1.018, 13.076], [10.453, 1.58, 17.346], [3.126, 5.218, 13.768], [5.896, 4.248, 14.952], [7.539, 5.891, 17.24], [2.643, 9.883, 14.78], [6.382, 7.848, 13.386], [8.86, 1.961, 13.926], [5.958, 0.29, 15.864], [5.01, 5.572, 17.473], [3.573, 7.461, 17.475], [0.923, 1.606, 14.609], [0.509, 3.894, 16.348], [0.168, 7.685, 12.458], [9.894, 0.534, 19.602], [1.944, 7.713, 19.072], [10.141, 5.779, 10.042]]}, "notes_on_the_results": {"known_limit": "Where our DFT code holds a lanthanide's 4f shell in the core, it uses pslibrary's PAW files with an added f projector. That projector was set by agreement with VASP, so a repeat in VASP isn't wholly independent. "}, "run_times": ["melt and quench of 2 cells with the learned potential PET-MAD, 64 runs (161 atoms): 2,069 to 5,123 s each on 4 vCPUs (AMD EPYC, Intel Xeon).", "r²SCAN relaxation in our DFT code, 127 runs (161 atoms): 134 to 1,292 s each on 16 vCPUs (AMD EPYC, Intel Xeon).", "HSE06 single point in our DFT code, 4 runs (161 atoms): 418 to 782 s each on 16 vCPUs (AMD EPYC, Intel Xeon)."]}